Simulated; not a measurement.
{"formula": "Cs3KV2Br9", "space_group": "C2/m", "property": "refractive index and optical absorption", "method": {"name": "r²SCAN+U+rVV10 by independent particles, moved to HSE06's gap, without excitons, local fields, phonons or spin–orbit coupling", "program": "dft", "known_error": "Our tests don't cover a spectrum that fails its checks."}, "notes": ["HSE06 can hold up moments and open a false gap in a compound that is really a metal, as many with one d electron or a mixed valence are.", "The remaining notes are on the crystal's structure and ground state.", "In our tests on five chlorides and bromides, the gap in r²SCAN with a U was up to 1.5 eV too narrow.", "r²SCAN+U+rVV10 can choose the wrong magnetic order, or give one to a crystal that really has none.", "With a U, an order of the d orbitals can distort a crystal far more than it really does."], "caution": "Some of these results are doubtful; see the notes after them.", "values": {"refractive_index_at_589_nm": null, "onset_of_direct_absorption_at_1_per_μm_eV": null}, "structure": {"cell": {"a": 13.258, "b": 7.741, "c": 9.681, "beta": 90.42}, "sites": [["Cs", "2a", 0, 0, 0], ["Cs", "4i", 0.3325, 0, 0.3352], ["K", "2c", 0, 0, 0.5], ["V", "4i", 0.3353, 0, 0.8449], ["Br", "2b", 0, 0.5, 0], ["Br", "4e", 0.25, 0.25, 0], ["Br", "4i", 0.1787, 0, 0.696], ["Br", "8j", 0.0881, 0.2667, 0.3057]], "relaxed_in": "r²SCAN+U+rVV10 (U = 1 eV on V)", "starting_structure": "a calculated one from the Alexandria database"}, "ground_state": {"method": "r²SCAN+U+rVV10", "program": "dft", "energy_above_hull_meV_per_atom": 58, "magnetic_order": "antiferromagnetic"}, "notes_on_the_results": {"notes": ["The unshifted direct gap is under 0.15 eV. The dipoles grow as one over that gap, and a shift doesn't shrink them, so the absorption near the edge can be far too high. So none of the figures in these notes is given as a value.", "Optical spectrum by independent particles, in the DFT code with r²SCAN+U+rVV10, without excitons, local fields, phonons or spin–orbit coupling. Every transition is moved up by 0.69 eV, which makes the least direct gap 0.82 eV, as in HSE06. That is also its band gap.", "The transition across r²SCAN+U+rVV10's least direct gap is weak: its Kane energy 2|p|²/m is 0.05 eV, as a mean over polarisations. No transition at that point up to 3.0 eV higher has a mean Kane energy of 1 eV. But absorption is strong just above that gap, from transitions at other k-points, so this one doesn't describe the edge, which is given no Kane energy.", "Averaged over polarisations, absorption reaches 1 per μm (10⁴ cm⁻¹) at 0.82 eV, which is 0.01 eV above the band gap of 0.82 eV, and 10 per μm at 0.82 eV. At 589 nm (2.10 eV) it is 1.1 per μm.", "The polarisations' onsets lie close together: their spread, from where one reaches 1 per μm to where all do, is 0.02 eV.", "Up to 8 eV, the mean ε₂, smoothed by 0.1 eV, has peaks of 0.71 at 2.3 eV, 1.2 at 4.7 eV and 2.7 at 6.1 eV.", "With the ions held, the mean permittivity is 5.66 in the static limit, for a long-wave index of 2.38 and a birefringence of 1.301. At 589 nm the mean refractive index is 1.88 (1.71 at 45° from c, 1.95 at 45° from a and 1.96 along b), with a birefringence of 0.247. That photon's energy lies above the direct gap, so the index there is the real part of a complex one, and can change fast with the wavelength. The mean index doesn't rise from 656 nm to 486, where it is 1.78 and 1.76, so it has no Abbe number.", "Sunlight (AM1.5G) offers 53.5 mA/cm² above the band gap of 0.82 eV, of which a film 500 nm thick on a mirror, with no reflection at its front, absorbs 23.4. With only the radiative loss of a perfect absorber with that gap, the film's efficiency would be 11.0%.", "The shift exceeds the gap that it corrects, so the strength of the absorption near the edge is uncertain. In a magnet one shift for all transitions is crude, and those within an ion's own shell, which colour many such crystals, are missing.", "The remaining notes are on the crystal's structure and ground state.", "The crystal's relaxation began in space group P-3m1 with 15 atoms in the primitive cell, and didn't keep that symmetry."]}, "run_times": {"this_property": ["HSE06 single point with band energies, 3 runs (30 atoms, 9 k-points, spin-polarised): from 2.8 min (bands at 5 k-points) to 6.0 min (bands at 7 k-points) on 32 vCPUs (Intel Xeon), summing to 14 min.", "PBEsol+U single point, 2 runs (30 atoms, 4 k-points, spin-polarised): 31 to 36 s each on 4 vCPUs (Intel Xeon).", "PBEsol+U search for the lowest filling of the orbitals (30 atoms, 4 k-points, spin-polarised, light settings): 21 min on 4 vCPUs (Intel Xeon).", "r²SCAN+U+rVV10 single point with independent-particle optics (30 atoms, 144 k-points, 315 bands, k·p interpolation between the k-points, spin-polarised): 11 min on 16 vCPUs (Intel Xeon).", "r²SCAN+U+rVV10 single point with independent-particle optics (30 atoms, 144 k-points, 1 k-point for the optics, 60 empty bands, spin-polarised): 5.3 min on 16 vCPUs (Intel Xeon).", "Together these used 14 vCPU-hours."]}}